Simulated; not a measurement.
{"formula": "MgZnPbAs2", "space_group": "P3m1", "property": "effective masses", "method": {"name": "r²SCAN without spin–orbit coupling or phonons, as the bare bands' conductivity masses, averaged over each edge's carriers at 300 K", "program": "The DFT code and BoltzTraP2 26.3.1", "known_error": "In our tests on two lead chalcogenides, of whose gaps spin–orbit coupling takes much, masses without it were about four times the measured ones or more."}, "notes": ["A carrier's mass is the harmonic mean over directions.", "The distance to the next band is the least at one k-point, among the states within 0.1 eV of the edge.", "The remaining notes are on the crystal's structure and ground state.", "Without spin–orbit coupling, the gap in r²SCAN of a compound of Pb, Bi or Po can be far wider than the real one, as it is in PbTe and Bi₂Te₃.", "With spin–orbit coupling a gap in r²SCAN is usually too narrow, so it needn't be nearer the real one than the gap without."], "caution": "Some of these results are doubtful; see the notes after them.", "structure": {"cell": {"a": 4.295, "c": 7.28}, "sites": [["Mg", "1a", 0, 0, 0], ["Zn", "1b", "1/3", "2/3", 0.2573], ["Pb", "1c", "2/3", "1/3", 0.6282], ["As", "1a", 0, 0, 0.3606], ["As", "1b", "1/3", "2/3", 0.8854]], "relaxed_in": "r²SCAN", "starting_structure": "a calculated one from the Open Quantum Materials Database"}, "values": {"electron_mass_mₑ": 0.2, "electron_masses_by_direction_mₑ": {"in the ab plane": 0.36, "along c": 0.11}, "electron_density_of_states_mass_mₑ": 0.38, "effective_density_of_conduction_states_at_300_K_per_cm3": 5.9e+18, "conduction_bottom_at": "H", "distance_to_the_next_conduction_band_eV": 0.71, "hole_mass_mₑ": 0.19, "hole_masses_by_direction_mₑ": {"in the ab plane": 0.22, "along c": 0.15}, "hole_density_of_states_mass_mₑ": 0.18, "effective_density_of_valence_states_at_300_K_per_cm3": 1.9e+18, "valence_top_at": "A", "distance_to_the_next_valence_band_eV": 0.76}, "ground_state": {"method": "r²SCAN", "program": "dft", "energy_above_hull_meV_per_atom": 7, "magnetic_order": "none"}, "notes_on_the_results": {"notes": ["Spin–orbit coupling, which is left out, takes much of HSE06's gap, so the real masses may be far from these, and even several times lighter.", "With spin–orbit coupling HSE06 leaves little or no gap, so the real crystal may be a semimetal without these band edges."]}, "run_times": {"this_property": ["r²SCAN single point with band energies, 6 runs (5 atoms, 243 k-points): from 13 s (bands at 69 k-points) to 35 s (bands at 263 k-points) on 4 vCPUs (Intel Xeon), summing to 2.4 min.", "BoltzTraP2, band interpolation and Boltzmann transport (5 atoms, 2 bands, 640 irreducible k-points): 31 s on 4 vCPUs (AMD EPYC).", "Together these used 12 vCPU-minutes."]}}